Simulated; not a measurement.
{"formula": "Y2Ru4IrB4", "space_group": "Fmmm", "property": "surface energy and work function", "of": {"face": "(0 1 0)", "termination": "half a plane of Y2Ir, with 2 B at 1.57 Å beneath it as cut"}, "method": {"name": "r²SCAN on a slab", "program": "dft", "known_error": "In our r²SCAN tests, work functions were 0.2 eV too low on average and up to 0.7 (37 faces of 16 crystals), and five elements' mean surface energies within 21% of measurement; compounds' are untested."}, "notes": ["The surface stress is rough: in our test on one face of a metal, it went from 0.8 to 1.9 N/m with the mesh and the thickness.", "The cut leaves half of one plane on each side, and a face that ends in a whole plane can have very different values.", "The cut breaks 25.3 Y–B (3.06 to 3.18 Å), 25.3 Y–Ru (3.02 to 3.18 Å), 6.3 Ir–B (2.18 Å), 6.3 Ru–Ir (2.74 Å) and 6.3 Y–Y (3.74 Å) bonds per nm², for the two new faces together.", "The slab is bare and stoichiometric. A learned potential (PET-OMat) chose its cut and starting positions, from which r²SCAN relaxed it. A reconstruction may have been missed, and no other thickness was tried.", "The values leave out spin–orbit coupling."], "structure": {"cell": {"a": 5.492, "b": 9.496, "c": 11.534}, "sites": [["Y", "8i", 0, 0, 0.3599], ["Ru", "8e", 0.25, 0.25, 0], ["Ru", "8f", 0.25, 0.25, 0.25], ["Ir", "4a", 0, 0, 0], ["B", "16m", 0, 0.1651, 0.1316]], "relaxed_in": "r²SCAN", "starting_structure": "a calculated one from the Open Quantum Materials Database", "slab": {"atoms": 66, "thickness_A": 14.2, "surface_cell": {"a": 5.49, "b": 11.53, "gamma": 90.0}}}, "values": {"surface_energy_J_per_m2": 1.99, "work_function_eV": 3.35, "tensile_surface_stress_averaged_over_directions_N_per_m": 0.5, "outer_atoms_move_out_from_slab_middle_A": {"Y": -0.3, "Ir": 0.01}}, "ground_state": {"method": "r²SCAN", "program": "dft", "energy_above_hull_meV_per_atom": 13, "magnetic_order": "none"}, "notes_on_the_results": {"notes": ["Another cut of this face gives 2.02 J/m², as the mean of its two sides."]}, "run_times": {"this_property": ["The learned potential PET-OMat, first guess at the structure, which DFT may not use (11 atoms): 7 s on 4 vCPUs (Intel Xeon).", "The learned potential PET-OMat, screening and relaxations of candidate slabs, 3 runs (at most 112 atoms): from 50 s (1 face) to 5.2 min (14 faces) on 16 vCPUs, summing to 7.2 min.", "r²SCAN relaxation in a fixed cell, 5 runs (cell with vacuum): from 18 s (22 atoms, 49 k-points, 5 steps) to 3.5 min (33 atoms, 42 k-points, 8 steps) on 16 vCPUs, summing to 8.4 min.", "r²SCAN single point, 10 runs: from 29 s (11 atoms, 1,400 k-points) to 2.1 min (33 atoms, 90 k-points, cell with vacuum) on 16 vCPUs, summing to 11 min.", "Together these used 7.0 vCPU-hours.", "These runs were for 5 cuts of its faces together."]}}